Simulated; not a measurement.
{"property": "migration barrier of a dopant or an impurity", "host": "Nb", "host_structure": "bcc", "guest": "Re", "defect": "Re on a site of Nb, paired with a vacancy of Nb", "definition": "The highest point of the lowest path that was found on which the guest can travel without end in at least one direction, counted from the defect's lowest form (a form is a relaxed local minimum). As for diffusion in equilibrium, the path needn't pass through that form, though a guest that starts there has to get out of it first. Only paths on which the vacancy stays within 4.7 Å of the guest's site count, so the path has any way that the vacancy needs round the guest as well as their exchange. It leaves out the energy to form the vacancy.", "method": "Plane-wave PAW DFT in our DFT code, on the host's r²SCAN lattice, with the supercell fixed and all atoms free. Forms were relaxed from many starts and joined by climbing-image elastic bands, in r²SCAN at 420 eV, in 128 sites with 2×2×2 k-points. In all it took 10 relaxations and 12 bands in r²SCAN. r²SCAN's barrier is from single points on the deciding structures, at 520 eV with 4×4×4 k-points. It has no spin polarisation. There is no zero-point, thermal, spin–orbit or added dispersion term.", "known_errors": "r²SCAN missed 10 measured activation energies of solutes in Cu and Al by 0.23 eV on average (at worst 0.56 too low). No other host was checked. The search can miss a lower form or path. A second one, with other random starts and twice the effort, moved 3 of 97 barriers by over 0.1 eV. VASP, on the same structures, came within 0.02 eV of 18 r²SCAN barriers of closed-shell defects in hosts with a gap, on average, and 0.11 at worst.", "migration_barrier_eV": {"r2SCAN": 1.92}, "r2SCAN_barrier_is_for_travel": "in all three dimensions", "highest_hop_in_which_the_guest_moves": {"top_over_the_lowest_form_eV": {"r2SCAN": 1.92}, "top_over_its_own_lower_end_in_r2SCAN_as_relaxed_eV": 1.46}, "diffusion_by_thermal_vacancies": {"about": "The activation energy is the formation energy, less the binding (positive if they attract), plus the migration barrier, all in r²SCAN.", "r2SCAN_vacancy_formation_eV": 2.82, "r2SCAN_binding_of_the_lowest_pair_eV": 0.18, "r2SCAN_activation_energy_eV": 4.57}, "directions": {"about": "These are r²SCAN's as relaxed, and those by extent count from form A. Directions and planes are in the conventional cell, and stand for their equivalents, which together may span more dimensions than one path does. All but the lowest had a lighter search, and so are upper bounds.", "r2SCAN_barriers_by_extent_of_travel_eV": {"in all three dimensions": 1.9}}, "path": {"about": "Structures and energies here are r²SCAN's as relaxed, before the final single points, and energies count from form A. A letter stands for all of a form's copies by symmetry, and a hop may be taken either way. Up to five of the lowest forms are listed, with those on the path. Other atoms than those named may lie well off their sites.", "forms": {"A": {"r2SCAN_energy_eV": 0.0, "is": "Re on a site of Nb, with a site of Nb empty 3.3 Å from its own. Nearest to the guest are 8 Nb at 2.77 to 2.78 Å and 5 Nb at 3.28 Å."}, "B": {"r2SCAN_energy_eV": 0.24, "is": "Re on a site of Nb, with a site of Nb empty 4.7 Å from its own. Nearest to the guest are 8 Nb at 2.79 to 2.81 Å and 6 Nb at 3.28 to 3.32 Å."}, "C": {"r2SCAN_energy_eV": 0.44, "is": "Re on a site of Nb, with a site of Nb empty 2.9 Å from its own. Nearest to the guest are 7 Nb at 2.74 to 2.83 Å and 6 Nb at 3.21 to 3.27 Å."}}, "hops": [{"hop": 1, "between": ["C", "A"], "largest_moves": "Nb by 2.4 Å", "r2SCAN_energies_along_it_eV": [0.44, 0.51, 0.68, 0.5, 0.18, 0.03, 0.0]}, {"hop": 2, "between": ["C", "C"], "largest_moves": "Re by 3.1 Å", "r2SCAN_energies_along_it_eV": [0.44, 0.48, 0.81, 1.74, 1.9, 1.73, 0.8, 0.48, 0.44], "is_the_highest": true}], "a_sequence_of_hops_that_repeats": [1, 2, 1], "at_the_highest_saddle": "Nearest to the guest are 6 Nb at 2.74 Å."}, "r2SCAN_as_relaxed_by_sites_in_the_supercell_eV": {"128": 1.9}, "structures": {"about": "The cells are the host's r²SCAN ones. The atoms are those within 4.5 Å of the guest, in Å from it, as r²SCAN relaxed them. The saddle needn't lie beside the lowest form.", "space_group": "Im-3m (229)", "conventional_cell_ang": [[3.303, 0.0, 0.0], [0.0, 3.303, 0.0], [0.0, 0.0, 3.303]], "supercell_ang": [[0.0, 13.213, 0.0], [13.213, 0.0, 0.0], [0.0, 0.0, -13.213]], "lowest_form": ["Re 0.00 0.00 0.00", "Nb -1.55 1.62 1.62", "Nb -1.55 1.62 -1.62", "Nb -1.56 -1.62 1.62", "Nb -1.56 -1.62 -1.62", "Nb 1.72 -1.54 1.54", "Nb 1.72 -1.54 -1.54", "Nb 1.72 1.54 1.54", "Nb 1.72 1.54 -1.54", "Nb -3.28 0.00 0.00", "Nb 0.06 3.28 0.00", "Nb 0.05 0.00 3.28", "Nb 0.05 -3.28 0.00", "Nb 0.05 0.00 -3.28"], "highest_saddle": ["Re 0.00 0.00 0.00", "Nb -0.79 2.50 0.79", "Nb -0.79 -0.79 -2.51", "Nb 2.51 -0.79 0.79", "Nb 0.79 0.79 2.51", "Nb 0.79 -2.51 -0.79", "Nb -2.51 0.79 -0.79", "Nb -0.80 2.38 -2.38", "Nb 2.38 2.38 0.80", "Nb 2.38 -0.80 -2.38", "Nb -2.38 0.79 2.38", "Nb -2.38 -2.38 -0.79", "Nb 0.79 -2.38 2.38", "Nb 2.34 2.34 -2.34", "Nb -2.34 -2.34 2.34", "Nb 0.79 0.79 -4.17", "Nb 0.79 4.17 -0.79", "Nb 4.17 0.79 -0.79", "Nb -4.17 -0.79 0.79", "Nb -0.79 -0.79 4.17", "Nb -0.79 -4.17 0.79"]}, "warnings_in_any_run_including_those_set_aside": {"cutoff_below_recommended": "The cutoff of 420 eV is below the recommended 500 eV."}, "run_times": ["a stretch of the search, which is many r²SCAN relaxations and elastic bands, in our DFT code, 2 runs (127 atoms): 4,627 to 7,079 s each on 32 vCPUs (AMD EPYC).", "r²SCAN single point, at the higher cutoff and on the finer mesh, in our DFT code, 3 runs (127 atoms): 508 to 579 s each on 16 vCPUs (AMD EPYC).", "r²SCAN relaxation and single point of a cell without the pair, in our DFT code, 3 runs (127 to 128 atoms): 572 to 773 s each on 16 vCPUs (AMD EPYC)."]}